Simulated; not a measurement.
{"formula": "K2Cd(SeCN)4·2H2O", "space_group": "C2/c", "property": "orbital make-up of the electronic states", "method": {"name": "r²SCAN+rVV10, with Löwdin's projections of the states", "program": "our DFT code", "known_error": "In our tests on 61 crystals, our DFT code and VASP agreed within 0.05 eV on a centre and 1 point on a share nine times in ten, but another choice of orbitals often changes a share by 10 to 60% of itself, and typically moves a centre by 0.1 eV, or by 0.3 for an early metal's d and 0.7 for a metal's p."}, "notes": ["Our DFT code projects the states on free atoms' orbitals, made orthogonal by Löwdin's method, and our own script averages over energy, so counts and shares are approximate.", "A shell's centre is the mean energy of the middle 80% of its filled states, over all its element's atoms, and its marks are the means around their 10% and 90% points. Its count includes its share of the bonds, so a formally empty shell has one too.", "What a shell has below the lowest energy that is counted, as in the 2s bands of N, O and F, is left out, so its count can be short.", "In our tests against measurement (in arXiv:1505.05245 and arXiv:2007.11150), r²SCAN put the d states of Zn and Cd 1.6 to 3.2 eV too high.", "Energies are from the valence-band top, and states are counted down to −12 eV, or −17 for K 3p and Cd 4d. A shell may have gaps between its marks, so its centre is a mean and needn't be a level. Weight in a distant band can pull a mark far out, and the centre too.", "The shares of the highest filled and the lowest empty state are means over any states that are degenerate with them. Those within 0.3 eV can differ, since a flatter band nearby can outweigh that state.", "These states are calculated without spin–orbit coupling, which would split Se 4p.", "The remaining notes are on the crystal's structure and ground state.", "The gap in r²SCAN+rVV10 is typically 20 to 30% too narrow, by our tests."], "caution": "Some of these results are doubtful; see the notes after them.", "values": {"filled_shells": {"K 3p": {"electrons_per_atom": 6.0, "centre_eV": -11.99, "lower_mark_eV": -12.0, "upper_mark_eV": -11.9}, "Cd 4d": {"electrons_per_atom": 10.0, "centre_eV": -7.7, "lower_mark_eV": -7.8, "upper_mark_eV": -7.1}, "C 2p": {"electrons_per_atom": 2.2, "centre_eV": -3.82, "lower_mark_eV": -5.4, "upper_mark_eV": -3.3}, "O 2p": {"electrons_per_atom": 5.0, "centre_eV": -4.53, "lower_mark_eV": -8.1, "upper_mark_eV": -2.2}, "N 2p": {"electrons_per_atom": 3.6, "centre_eV": -3.38, "lower_mark_eV": -4.6, "upper_mark_eV": -0.7}, "H 1s": {"electrons_per_atom": 0.4, "centre_eV": -7.6, "lower_mark_eV": -8.2, "upper_mark_eV": -4.7}, "Se 4p": {"electrons_per_atom": 4.3, "centre_eV": -1.96, "lower_mark_eV": -6.3, "upper_mark_eV": -0.2}}, "shares_within_0.3_eV_of_the_valence_band_top_percent": {"Se 4p": 78, "N 2p": 18, "Cd 4d": 1, "C 2p": 1, "the rest": 2}, "shares_within_0.3_eV_of_the_conduction_band_bottom_percent": {"Se 4p": 16, "N 2p": 12, "C 2p": 9, "H 1s": 1, "the rest": 60}, "shares_of_the_highest_filled_state_percent": {"Se 4p": 77, "N 2p": 19, "C 2p": 1, "the rest": 3}, "shares_of_the_lowest_empty_state_percent": {"Se 4p": 13, "N 2p": 8, "C 2p": 5, "H 1s": 3, "the rest": 70}}, "structure": {"cell": {"a": 21.472, "b": 4.297, "c": 17.79, "beta": 112.39}, "sites": [["K", "8f", 0.1777, 0.0718, 0.0536], ["Cd", "4e", 0, 0.5474, 0.25], ["C", "8f", 0.0624, 0.325, 0.6025], ["C", "8f", 0.1558, 0.3494, 0.386], ["O", "8f", 0.2389, 0.3404, 0.7878], ["N", "8f", 0.1101, 0.4311, 0.5958], ["N", "8f", 0.1861, 0.4564, 0.4499], ["H", "8f", 0.1907, 0.3589, 0.7717], ["H", "8f", 0.2458, 0.1486, 0.7609], ["Se", "8f", 0.0095, 0.1469, 0.885], ["Se", "8f", 0.1098, 0.1831, 0.2866]], "relaxed_in": "r²SCAN+rVV10", "starting_structure": "a measured one from the Crystallography Open Database"}, "ground_state": {"method": "r²SCAN+rVV10", "program": "our DFT code", "energy_above_hull_meV_per_atom": 232, "magnetic_order": "none"}, "notes_on_the_results": {"notes": ["The highest energy at which K 3p holds most of the states is −11.91 eV, and the next band begins 3.70 eV above that.", "The rest of the states lies in shells that aren't named, such as most elements' outer s, or in no orbital, as between the atoms. At the conduction-band bottom it is so large that the named shells are a poor description. Most metals' empty p shells aren't projected on, so their neighbours' counts and shares take in part of that weight."]}, "run_times": {"this_property": ["Our DFT code, r²SCAN+rVV10 single point with density of states (42 atoms, 6×6×6 k-mesh, 14×14×14 k-mesh for the density of states): 14 min on 16 vCPUs (AMD EPYC)."]}}